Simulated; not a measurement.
{"formula": "Ce3S4", "space_group": "I-43d", "property": "Bader charges", "method": {"name": "r²SCAN, with Bader's analysis of the density", "program": "our DFT code", "known_error": "In our tests on over 100 crystals, our DFT code's and VASP's mean charges of an element differed by 0.01 e in the median, and by about 0.3 e at most, in perchlorates, where our DFT code's match a calculation with all the electrons."}, "notes": ["A Bader charge is not an oxidation state: in a salt it's usually smaller, and in an alloy it also counts how the atoms share the space.", "Our own script averages the atoms' charges, and gives any maximum of the density on a bond between two like atoms of a non-metal or metalloid to those atoms.", "Electrons between the atoms, as in an electride, count as an atom's unless the density has a maximum there.", "The remaining notes are on the crystal's structure and ground state.", "r²SCAN leaves the 4f electron of trivalent Ce at the Fermi level, which can make an insulator a metal. A partly filled 4f shell has several states in r²SCAN, and a calculation can end in one that is up to 0.1 eV per atom above the lowest.", "r²SCAN can give a metal moments that are too large, or that the real one lacks, and can choose the wrong order."], "caution": "The crystal's structure or ground state is in some doubt; see the notes after the results.", "values": {"mean_charges_e": {"Ce": 1.76, "S": -1.32}, "mean_basin_volumes_Å3": {"Ce": 20.1, "S": 25.8}}, "structure": {"cell": {"a": 8.681}, "sites": [["Ce", "12a", 0.375, 0, 0.25], ["S", "16c", 0.074, 0.074, 0.074]], "relaxed_in": "r²SCAN", "starting_structure": "a calculated one from the Materials Project"}, "ground_state": {"method": "r²SCAN", "program": "our DFT code", "energy_above_hull_meV_per_atom": 1, "magnetic_order": "ferromagnetic", "kind_of_order_is_decided_in_this_method": false}, "notes_on_the_results": {"notes": ["The remaining notes are on the crystal's structure and ground state.", "The magnetic order is undecided, since an order that lay near or below parallel spins in rougher runs has no final run on this structure.", "A distortion to a lower symmetry shifts atoms by up to 0.02 Å, which is averaged out in the structure that is given."]}, "run_times": {"this_property": ["Our DFT code, r²SCAN single point with Bader charges (28 atoms, 128 k-points, spin-polarised): 97 min on 16 vCPUs (AMD EPYC)."]}}